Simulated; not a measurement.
{"formula": "La2IrPd", "space_group": "P2_1/m", "property": "electric field gradients and quadrupole couplings", "method": {"name": "r²SCAN", "program": "our DFT code", "known_error": "These runs use's own PAW data, which differ from the ground state's."}, "notes": ["The gradients are for atoms at rest. Vzz is the tensor's principal value of largest size. A coupling is the size of eQVzz/h, for the isotope's tabulated quadrupole moment Q (Stone, IAEA, INDC(NDS)-0833, 2021). A site's number counts its element's sites in the structure's order.", "Spin–orbit coupling is left out, which can move the gradients at and beside Ir. In our tests it moved some heavy elements' by next to nothing, and Bi's in Bi₂Se₃ by over half."], "caution": "Some of these results are doubtful; see the notes after them.", "structure": {"cell": {"a": 6.044, "b": 4.341, "c": 8.026, "beta": 109.88}, "sites": [["La", "2e", 0.2232, 0.25, 0.4411], ["La", "2e", 0.2309, 0.25, 0.9228], ["Ir", "2e", 0.6809, 0.25, 0.2917], ["Pd", "2e", 0.6758, 0.25, 0.7942]], "relaxed_in": "r²SCAN", "starting_structure": "a calculated one from the Open Quantum Materials Database"}, "values": {"sites": {"La1": {"Vzz_1e21_V_per_m2": -1.45, "asymmetry": 0.14, "isotope": "139La", "quadrupole_coupling_size_MHz": 7.2, "highest_NQR_line_MHz": 1.54}, "La2": {"Vzz_1e21_V_per_m2": 2.74, "asymmetry": 0.92, "isotope": "139La", "quadrupole_coupling_size_MHz": 13.6, "highest_NQR_line_MHz": 2.65}, "Ir": {"Vzz_1e21_V_per_m2": -14.5, "asymmetry": 0.72, "Vzz_axis": "towards a neighbouring La", "isotope": "191Ir", "quadrupole_coupling_size_MHz": 287, "highest_NQR_line_MHz": 155}, "Pd": {"Vzz_1e21_V_per_m2": 6.49, "asymmetry": 0.09, "isotope": "105Pd", "quadrupole_coupling_size_MHz": 104, "highest_NQR_line_MHz": 31.0}}}, "ground_state": {"method": "r²SCAN", "program": "our DFT code", "energy_above_hull_meV_per_atom": 0, "magnetic_order": "none"}, "notes_on_the_results": {"notes": ["By Löwdin's projections in our DFT code, Ir's d orbitals hold 8.16 electrons, and dxy + dx²−y² − (dxz + dyz)/2 − dz² is 0.00, with z along the axis of Vzz. These counts move charge from anions to cations, so they compare only between sites with like neighbours, and to about 0.03 electron. A positive imbalance makes Vzz more positive, but uneven p orbitals, which aren't counted, often outweigh it.", "The gradient at Pd is what is left of large parts that cancel. In our repeats of gradients over 0.3 × 10²¹ V/m² that passed our other checks, our DFT code's and VASP's sizes differed by over a quarter at 3 of 36 sites of Pd.", "The gradient at Ir is less sure than the known error says.", "At La1, La2 and Pd, a coarser mesh of k-points may change the gradient by up to a quarter, or by 0.04 × 10²¹ V/m² where it is small.", "Where the asymmetry is near 1, Vzz's sign and axis say little."]}, "run_times": {"this_property": ["Our DFT code, r²SCAN single point with electric field gradients (8 atoms, 2,040 k-points): 65 s on 16 vCPUs (Intel Xeon).", "Our DFT code, r²SCAN single point with electric field gradients on a coarser k-mesh as a check (8 atoms, 960 k-points): 1.8 min on 4 vCPUs (Intel Xeon).", "Our DFT code, r²SCAN single point (8 atoms, 432 k-points): 17 s on 16 vCPUs (AMD EPYC).", "Together these used 29 vCPU-minutes."]}}